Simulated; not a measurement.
{"material": "amorphous La₀.₉Be₀.₁O₁.₄₅ on 4H-SiC", "family": "amorphous insulators on GaN and silicon carbide", "design": {"channel": "4H-SiC", "host": "La", "guest": "Be", "share": 0.1, "nitrogen": 0}, "what": "one periodic stack of amorphous La₀.₉Be₀.₁O₁.₄₅ and 4H-SiC(0001), with two interfaces", "formula": "Be4La32C120H24O64Si120", "method": "Quenched from the melt with the learned potential PET-MAD, and partly relaxed in r²SCAN with the channel's inner planes held. The barriers use this stack's line-up, HSE06 edges for the channel, and dielectric-dependent PBE0 edges for the vibrating glass. The channel is two mirrored halves, whose backs are capped with hydrogen and face each other across a gap.", "check_against_measurements": {"summary": "Barriers for holes were compared with 18 photoemission values from three groups, mostly of simple oxides on GaN. A change of insulator within one group's values was 0.63 eV off, against 1.03 eV for predicting no change, but among the metal oxides alone it was hardly better than predicting no change. Barriers for electrons failed the same check (1.6 eV off, no better than no change), and oxynitrides, the interface's own dipole and the other properties are unchecked.", "properties": {"barrier for holes": {"bar": "missed, with an error in a change of 0.63 eV, where 0.5 was allowed and predicting no change gives 1.03", "least_change_taken_as_resolved": "0.65 eV"}}, "failed": {"barrier for electrons": "an error in a change of 1.63 eV, against a bar of 0.50 and 1.60 for predicting no change"}}, "known_limit": "Against 12 measured cases on GaN and SiC, ten of this method's conduction edges were within about 0.8 eV, as often high as low. MgO's was about 3 eV too low, and that of an oxide of Al and Ti 1.5 eV too high. So a change in the barrier for electrons between insulators was no better than predicting none.", "caveats": ["By our own rule, a cell is partly crystallised if its cations' strongest Bragg peak is over half a perfect crystal's. Glassy ones have 0.15 to 0.4 of it, and some lie between.", "The hybrid's gaps of these glasses can miss those of real films by about 2 eV either way. Silica's is 9.9 eV against a measured 8.9 (Afanas'ev and Stesmans, 2000), and MgO's barriers on GaN are 2.3 eV for holes and 0.1 for electrons, against a measured 1.2 and 2.8 (Supardan and colleagues, 2019)."], "quench_ps": 13.8, "partly_crystallised": false, "strongest_bragg_peak_of_the_cations": 0.407, "barriers_ev": {"electrons": 0.621, "holes": 1.508}, "r2scan_gap_at_one_k_point_ev": 1.799, "largest_force_left_ev_angstrom": 0.292, "structure_from_learned_potential": {"lattice_angstrom": [[9.228, 5.328, 0.0], [-9.228, 5.328, 0.0], [0.0, 0.0, 46.537]], "sites_fractional": [["Si", 0.998, 0.4966, 0.5886], ["Si", 0.1626, 0.8302, 0.5916], ["Si", 0.9993, 0.0001, 0.5885], ["Si", 0.1672, 0.3339, 0.5901], ["Si", 0.3338, 0.6653, 0.5908], ["Si", 0.3306, 0.1672, 0.5894], ["Si", 0.5016, 0.5007, 0.5893], ["Si", 0.6708, 0.8315, 0.5891], ["Si", 0.4965, 0.9995, 0.5909], ["Si", 0.6634, 0.3308, 0.5829], ["Si", 0.8283, 0.6573, 0.5894], ["Si", 0.8302, 0.1681, 0.5897], ["C", 0.1664, 0.6658, 0.5766], ["C", 0.33, 0.998, 0.5766], ["C", 0.1657, 0.1672, 0.5753], ["C", 0.3337, 0.5, 0.576], ["C", 0.5008, 0.8334, 0.577], ["C", 0.4967, 0.3327, 0.5745], ["C", 0.6671, 0.6645, 0.575], ["C", 0.8329, 0.002, 0.5755], ["C", 0.6626, 0.162, 0.5749], ["C", 0.8334, 0.4974, 0.5739], ["C", 0.9963, 0.8291, 0.5765], ["C", 0.9992, 0.3314, 0.5756], ["Si", 0.167, 0.6669, 0.5356], ["Si", 0.3323, 0.9991, 0.5356], ["Si", 0.1664, 0.1669, 0.535], ["Si", 0.3333, 0.5002, 0.5353], ["Si", 0.4998, 0.8333, 0.5357], ["Si", 0.4991, 0.3332, 0.5342], ["Si", 0.6668, 0.6665, 0.5348], ["Si", 0.8333, 0.0006, 0.535], ["Si", 0.6658, 0.1653, 0.5344], ["Si", 0.8336, 0.5, 0.5339], ["Si", 0.9995, 0.8325, 0.5355], ["Si", 0.0002, 0.3328, 0.5351], ["C", 0.1667, 0.5, 0.5214], ["C", 0.3333, 0.8333, 0.5214], ["C", 0.1667, 1.0, 0.5214], ["C", 0.3333, 0.3333, 0.5214], ["C", 0.5, 0.6667, 0.5214], ["C", 0.5, 0.1667, 0.5214], ["C", 0.6667, 0.5, 0.5214], ["C", 0.8333, 0.8333, 0.5214], ["C", 0.6667, 1.0, 0.5214], ["C", 0.8333, 0.3333, 0.5214], ["C", 0.0, 0.6667, 0.5214], ["C", 0.0, 0.1667, 0.5214], ["Si", 0.1667, 0.5, 0.4807], ["Si", 0.3333, 0.8333, 0.4807], ["Si", 0.1667, 1.0, 0.4807], ["Si", 0.3333, 0.3333, 0.4807], ["Si", 0.5, 0.6667, 0.4807], ["Si", 0.5, 0.1667, 0.4807], ["Si", 0.6667, 0.5, 0.4807], ["Si", 0.8333, 0.8333, 0.4807], ["Si", 0.6667, 1.0, 0.4807], ["Si", 0.8333, 0.3333, 0.4807], ["Si", 0.0, 0.6667, 0.4807], ["Si", 0.0, 0.1667, 0.4807], ["C", 0.1667, 0.6667, 0.4671], ["C", 0.3333, 0.0, 0.4671], ["C", 0.1667, 0.1667, 0.4671], ["C", 0.3333, 0.5, 0.4671], ["C", 0.5, 0.8333, 0.4671], ["C", 0.5, 0.3333, 0.4671], ["C", 0.6667, 0.6667, 0.4671], ["C", 0.8333, 0.0, 0.4671], ["C", 0.6667, 0.1667, 0.4671], ["C", 0.8333, 0.5, 0.4671], ["C", 0.0, 0.8333, 0.4671], ["C", 0.0, 0.3333, 0.4671], ["Si", 0.1667, 0.6667, 0.4265], ["Si", 0.3333, 0.0, 0.4265], ["Si", 0.1667, 0.1667, 0.4265], ["Si", 0.3333, 0.5, 0.4265], ["Si", 0.5, 0.8333, 0.4265], ["Si", 0.5, 0.3333, 0.4265], ["Si", 0.6667, 0.6667, 0.4265], ["Si", 0.8333, 0.0, 0.4265], ["Si", 0.6667, 0.1667, 0.4265], ["Si", 0.8333, 0.5, 0.4265], ["Si", 0.0, 0.8333, 0.4265], ["Si", 0.0, 0.3333, 0.4265], ["C", 1.0, 0.5, 0.4131], ["C", 0.1667, 0.8333, 0.4131], ["C", 0.0, 0.0, 0.4131], ["C", 0.1667, 0.3333, 0.4131], ["C", 0.3333, 0.6667, 0.4131], ["C", 0.3333, 0.1667, 0.4131], ["C", 0.5, 0.5, 0.4131], ["C", 0.6667, 0.8333, 0.4131], ["C", 0.5, 1.0, 0.4131], ["C", 0.6667, 0.3333, 0.4131], ["C", 0.8333, 0.6667, 0.4131], ["C", 0.8333, 0.1667, 0.4131], ["Si", 1.0, 0.5, 0.3725], ["Si", 0.1667, 0.8333, 0.3725], ["Si", 0.0, 0.0, 0.3725], ["Si", 0.1667, 0.3333, 0.3725], ["Si", 0.3333, 0.6667, 0.3725], ["Si", 0.3333, 0.1667, 0.3725], ["Si", 0.5, 0.5, 0.3725], ["Si", 0.6667, 0.8333, 0.3725], ["Si", 0.5, 1.0, 0.3725], ["Si", 0.6667, 0.3333, 0.3725], ["Si", 0.8333, 0.6667, 0.3725], ["Si", 0.8333, 0.1667, 0.3725], ["C", 0.1667, 0.6667, 0.3589], ["C", 0.3333, 0.0, 0.3589], ["C", 0.1667, 0.1667, 0.3589], ["C", 0.3333, 0.5, 0.3589], ["C", 0.5, 0.8333, 0.3589], ["C", 0.5, 0.3333, 0.3589], ["C", 0.6667, 0.6667, 0.3589], ["C", 0.8333, 0.0, 0.3589], ["C", 0.6667, 0.1667, 0.3589], ["C", 0.8333, 0.5, 0.3589], ["C", 0.0, 0.8333, 0.3589], ["C", 0.0, 0.3333, 0.3589], ["H", 0.1667, 0.6667, 0.3359], ["H", 0.3333, 0.0, 0.3359], ["H", 0.1667, 0.1667, 0.3359], ["H", 0.3333, 0.5, 0.3359], ["H", 0.5, 0.8333, 0.3359], ["H", 0.5, 0.3333, 0.3359], ["H", 0.6667, 0.6667, 0.3359], ["H", 0.8333, 0.0, 0.3359], ["H", 0.6667, 0.1667, 0.3359], ["H", 0.8333, 0.5, 0.3359], ["H", 0.0, 0.8333, 0.3359], ["H", 0.0, 0.3333, 0.3359], ["Si", 0.9983, 0.5017, 0.9984], ["Si", 0.1685, 0.8375, 0.9991], ["Si", 0.0013, 0.0018, 0.9994], ["Si", 0.1692, 0.3374, 0.9971], ["Si", 0.3366, 0.6715, 0.9999], ["Si", 0.3364, 0.1712, 0.9981], ["Si", 0.5015, 0.5055, 0.0006], ["Si", 0.6692, 0.8369, 0.0044], ["Si", 0.5027, 0.0038, 0.9985], ["Si", 0.6656, 0.3428, 0.001], ["Si", 0.835, 0.6708, 0.0022], ["Si", 0.8327, 0.1713, 0.998], ["C", 0.1671, 0.6687, 0.0125], ["C", 0.3361, 0.0038, 0.0125], ["C", 0.1684, 0.1703, 0.012], ["C", 0.3337, 0.5029, 0.0128], ["C", 0.5011, 0.8381, 0.0141], ["C", 0.498, 0.3373, 0.0141], ["C", 0.6674, 0.669, 0.0152], ["C", 0.8364, 0.0065, 0.0134], ["C", 0.6672, 0.1724, 0.0123], ["C", 0.8355, 0.5038, 0.0144], ["C", 0.002, 0.8369, 0.0138], ["C", 0.0014, 0.3356, 0.0119], ["Si", 0.1664, 0.6668, 0.0535], ["Si", 0.334, 0.0009, 0.0534], ["Si", 0.1672, 0.1676, 0.0532], ["Si", 0.3327, 0.4997, 0.0537], ["Si", 0.5001, 0.8342, 0.0545], ["Si", 0.499, 0.3335, 0.0542], ["Si", 0.6665, 0.6668, 0.0551], ["Si", 0.834, 0.0015, 0.0542], ["Si", 0.6667, 0.1676, 0.0535], ["Si", 0.8342, 0.5004, 0.0544], ["Si", 0.0009, 0.8343, 0.0542], ["Si", 0.0004, 0.3336, 0.0531], ["C", 0.1667, 0.5, 0.0675], ["C", 0.3333, 0.8333, 0.0675], ["C", 0.1667, 1.0, 0.0675], ["C", 0.3333, 0.3333, 0.0675], ["C", 0.5, 0.6667, 0.0675], ["C", 0.5, 0.1667, 0.0675], ["C", 0.6667, 0.5, 0.0675], ["C", 0.8333, 0.8333, 0.0675], ["C", 0.6667, 1.0, 0.0675], ["C", 0.8333, 0.3333, 0.0675], ["C", 0.0, 0.6667, 0.0675], ["C", 0.0, 0.1667, 0.0675], ["Si", 0.1667, 0.5, 0.1082], ["Si", 0.3333, 0.8333, 0.1082], ["Si", 0.1667, 1.0, 0.1082], ["Si", 0.3333, 0.3333, 0.1082], ["Si", 0.5, 0.6667, 0.1082], ["Si", 0.5, 0.1667, 0.1082], ["Si", 0.6667, 0.5, 0.1082], ["Si", 0.8333, 0.8333, 0.1082], ["Si", 0.6667, 1.0, 0.1082], ["Si", 0.8333, 0.3333, 0.1082], ["Si", 0.0, 0.6667, 0.1082], ["Si", 0.0, 0.1667, 0.1082], ["C", 0.1667, 0.6667, 0.1218], ["C", 0.3333, 0.0, 0.1218], ["C", 0.1667, 0.1667, 0.1218], ["C", 0.3333, 0.5, 0.1218], ["C", 0.5, 0.8333, 0.1218], ["C", 0.5, 0.3333, 0.1218], ["C", 0.6667, 0.6667, 0.1218], ["C", 0.8333, 0.0, 0.1218], ["C", 0.6667, 0.1667, 0.1218], ["C", 0.8333, 0.5, 0.1218], ["C", 0.0, 0.8333, 0.1218], ["C", 0.0, 0.3333, 0.1218], ["Si", 0.1667, 0.6667, 0.1623], ["Si", 0.3333, 0.0, 0.1623], ["Si", 0.1667, 0.1667, 0.1623], ["Si", 0.3333, 0.5, 0.1623], ["Si", 0.5, 0.8333, 0.1623], ["Si", 0.5, 0.3333, 0.1623], ["Si", 0.6667, 0.6667, 0.1623], ["Si", 0.8333, 0.0, 0.1623], ["Si", 0.6667, 0.1667, 0.1623], ["Si", 0.8333, 0.5, 0.1623], ["Si", 0.0, 0.8333, 0.1623], ["Si", 0.0, 0.3333, 0.1623], ["C", 1.0, 0.5, 0.1757], ["C", 0.1667, 0.8333, 0.1757], ["C", 0.0, 0.0, 0.1757], ["C", 0.1667, 0.3333, 0.1757], ["C", 0.3333, 0.6667, 0.1757], ["C", 0.3333, 0.1667, 0.1757], ["C", 0.5, 0.5, 0.1757], ["C", 0.6667, 0.8333, 0.1757], ["C", 0.5, 1.0, 0.1757], ["C", 0.6667, 0.3333, 0.1757], ["C", 0.8333, 0.6667, 0.1757], ["C", 0.8333, 0.1667, 0.1757], ["Si", 1.0, 0.5, 0.2164], ["Si", 0.1667, 0.8333, 0.2164], ["Si", 0.0, 0.0, 0.2164], ["Si", 0.1667, 0.3333, 0.2164], ["Si", 0.3333, 0.6667, 0.2164], ["Si", 0.3333, 0.1667, 0.2164], ["Si", 0.5, 0.5, 0.2164], ["Si", 0.6667, 0.8333, 0.2164], ["Si", 0.5, 1.0, 0.2164], ["Si", 0.6667, 0.3333, 0.2164], ["Si", 0.8333, 0.6667, 0.2164], ["Si", 0.8333, 0.1667, 0.2164], ["C", 0.1667, 0.6667, 0.23], ["C", 0.3333, 0.0, 0.23], ["C", 0.1667, 0.1667, 0.23], ["C", 0.3333, 0.5, 0.23], ["C", 0.5, 0.8333, 0.23], ["C", 0.5, 0.3333, 0.23], ["C", 0.6667, 0.6667, 0.23], ["C", 0.8333, 0.0, 0.23], ["C", 0.6667, 0.1667, 0.23], ["C", 0.8333, 0.5, 0.23], ["C", 0.0, 0.8333, 0.23], ["C", 0.0, 0.3333, 0.23], ["H", 0.1667, 0.6667, 0.253], ["H", 0.3333, 0.0, 0.253], ["H", 0.1667, 0.1667, 0.253], ["H", 0.3333, 0.5, 0.253], ["H", 0.5, 0.8333, 0.253], ["H", 0.5, 0.3333, 0.253], ["H", 0.6667, 0.6667, 0.253], ["H", 0.8333, 0.0, 0.253], ["H", 0.6667, 0.1667, 0.253], ["H", 0.8333, 0.5, 0.253], ["H", 0.0, 0.8333, 0.253], ["H", 0.0, 0.3333, 0.253], ["La", 0.8719, 0.6783, 0.7986], ["O", 0.1652, 0.8416, 0.9644], ["La", 0.7617, 0.3368, 0.9264], ["O", 0.6633, 0.3758, 0.9668], ["O", 0.9811, 0.4874, 0.6233], ["O", 0.8166, 0.6649, 0.9674], ["La", 0.1779, 0.5794, 0.9294], ["O", 0.9924, 0.4247, 0.8481], ["O", 0.9463, 0.8013, 0.8769], ["O", 0.1919, 0.2326, 0.7491], ["O", 0.8913, 0.234, 0.7752], ["O", 0.1371, 0.3634, 0.6842], ["O", 0.3041, 0.9702, 0.75], ["O", 0.45, 0.4164, 0.8702], ["O", 0.3027, 0.6868, 0.8636], ["La", 0.7264, 0.368, 0.6474], ["La", 0.2775, 0.7545, 0.7335], ["O", 0.8003, 0.8962, 0.9127], ["O", 0.9041, 0.0765, 0.8413], ["O", 0.3348, 0.1807, 0.6239], ["La", 0.0802, 0.9565, 0.7291], ["O", 0.8438, 0.2148, 0.8951], ["O", 0.3043, 0.4931, 0.8044], ["O", 0.7091, 0.2548, 0.8371], ["O", 0.0067, 0.7359, 0.7536], ["La", 0.8988, 0.0281, 0.7922], ["O", 0.12, 0.7035, 0.81], ["Be", 0.6746, 0.5312, 0.9545], ["O", 0.5188, 0.2266, 0.9048], ["O", 0.1077, 0.0188, 0.6804], ["Be", 0.4516, 0.7561, 0.8817], ["O", 0.3036, 0.804, 0.6846], ["La", 0.4952, 0.7548, 0.8057], ["O", 0.8287, 0.4556, 0.7812], ["O", 0.5237, 0.5215, 0.9654], ["O", 0.1578, 0.8287, 0.6268], ["La", 0.0736, 0.0295, 0.8623], ["La", 0.2744, 0.4694, 0.8572], ["La", 0.8438, 0.538, 0.7284], ["O", 0.5013, 0.6403, 0.6866], ["O", 0.5772, 0.7759, 0.8561], ["La", 0.6958, 0.0389, 0.8627], ["O", 0.9996, 0.0039, 0.6234], ["O", 0.0475, 0.9423, 0.8079], ["O", 0.6877, 0.8269, 0.6237], ["O", 0.7173, 0.7832, 0.7942], ["O", 0.1773, 0.3442, 0.9616], ["O", 0.8078, 0.5391, 0.8447], ["La", 0.5864, 0.8245, 0.939], ["O", 0.8911, 0.9927, 0.7415], ["O", 0.8194, 0.1795, 0.6247], ["La", 0.2706, 0.9585, 0.8003], ["O", 0.17, 0.7848, 0.9095], ["La", 0.0219, 0.2695, 0.7288], ["La", 0.9797, 0.1575, 0.6557], ["O", 0.896, 0.4601, 0.6831], ["La", 0.4046, 0.3913, 0.7711], ["La", 0.5404, 0.8401, 0.6577], ["O", 0.9628, 0.4961, 0.8998], ["La", 0.3557, 0.0021, 0.9272], ["La", 0.9863, 0.1523, 0.929], ["La", 0.6587, 0.2121, 0.7875], ["La", 0.9755, 0.8115, 0.931], ["Be", 0.8353, 0.4092, 0.8437], ["O", 0.4683, 0.7517, 0.7543], ["La", 0.0835, 0.6901, 0.8634], ["O", 0.4424, 0.6324, 0.9057], ["O", 0.1257, 0.371, 0.8964], ["La", 0.4915, 0.24, 0.8549], ["O", 0.8262, 0.1669, 0.9629], ["O", 0.51, 0.9947, 0.9635], ["O", 0.7719, 0.9445, 0.6796], ["O", 0.9878, 0.4965, 0.9634], ["O", 0.1678, 0.3377, 0.6252], ["O", 0.4986, 0.0093, 0.6261], ["La", 0.8785, 0.8077, 0.6571], ["O", 0.3486, 0.1797, 0.9632], ["La", 0.061, 0.4738, 0.7932], ["La", 0.6666, 0.7612, 0.7262], ["O", 0.1747, 0.1056, 0.9093], ["La", 0.3922, 0.3562, 0.9255], ["La", 0.3145, 0.023, 0.6588], ["La", 0.6876, 0.6529, 0.8783], ["O", 0.8153, 0.6239, 0.624], ["O", 0.6822, 0.5338, 0.9206], ["O", 0.5313, 0.9847, 0.81], ["O", 0.5082, 0.9093, 0.8997], ["O", 0.3536, 0.6818, 0.9652], ["O", 0.9909, 0.9923, 0.9647], ["Be", 0.977, 0.3685, 0.8833], ["O", 0.5185, 0.2858, 0.6726], ["O", 0.2813, 0.022, 0.85], ["O", 0.6252, 0.5323, 0.7465], ["O", 0.0973, 0.506, 0.7432], ["La", 0.3854, 0.4077, 0.6634], ["O", 0.4568, 0.2431, 0.7996], ["La", 0.1385, 0.5719, 0.6602], ["O", 0.3358, 0.664, 0.6261], ["O", 0.5109, 0.497, 0.6238], ["O", 0.8608, 0.736, 0.7049]]}, "structure_after_r2scan": {"lattice_angstrom": [[9.228, 5.328, 0.0], [-9.228, 5.328, 0.0], [0.0, 0.0, 46.537]], "sites_fractional": [["Si", 0.9998, 0.4984, 0.5892], ["Si", 0.1615, 0.8314, 0.5913], ["Si", 0.9984, 0.0017, 0.5892], ["Si", 0.1655, 0.3336, 0.5905], ["Si", 0.3334, 0.6648, 0.5899], ["Si", 0.3292, 0.1644, 0.5905], ["Si", 0.5005, 0.5028, 0.5899], ["Si", 0.6716, 0.8332, 0.5883], ["Si", 0.4958, 0.9939, 0.5907], ["Si", 0.6623, 0.3302, 0.5794], ["Si", 0.8272, 0.6605, 0.5886], ["Si", 0.8301, 0.1699, 0.5887], ["C", 0.1658, 0.6669, 0.5765], ["C", 0.3308, 0.9979, 0.5769], ["C", 0.1662, 0.1674, 0.576], ["C", 0.3323, 0.4985, 0.576], ["C", 0.5005, 0.8317, 0.576], ["C", 0.496, 0.3325, 0.5757], ["C", 0.6652, 0.6642, 0.5746], ["C", 0.8335, 0.004, 0.5751], ["C", 0.6606, 0.162, 0.575], ["C", 0.8325, 0.4968, 0.5744], ["C", 0.9958, 0.831, 0.5764], ["C", 0.9994, 0.3332, 0.5755], ["Si", 0.1671, 0.6669, 0.5357], ["Si", 0.332, 0.9986, 0.5359], ["Si", 0.1663, 0.1665, 0.5355], ["Si", 0.3331, 0.5001, 0.5355], ["Si", 0.4993, 0.8325, 0.5354], ["Si", 0.4982, 0.3331, 0.5341], ["Si", 0.6661, 0.6666, 0.5348], ["Si", 0.8341, 0.0013, 0.535], ["Si", 0.6653, 0.1646, 0.5338], ["Si", 0.8342, 0.5001, 0.5336], ["Si", 0.9993, 0.8333, 0.5355], ["Si", 0.0009, 0.3333, 0.5352], ["C", 0.1667, 0.5, 0.5214], ["C", 0.3333, 0.8333, 0.5214], ["C", 0.1667, 1.0, 0.5214], ["C", 0.3333, 0.3333, 0.5214], ["C", 0.5, 0.6667, 0.5214], ["C", 0.5, 0.1667, 0.5214], ["C", 0.6667, 0.5, 0.5214], ["C", 0.8333, 0.8333, 0.5214], ["C", 0.6667, 1.0, 0.5214], ["C", 0.8333, 0.3333, 0.5214], ["C", 0.0, 0.6667, 0.5214], ["C", 0.0, 0.1667, 0.5214], ["Si", 0.1667, 0.5, 0.4807], ["Si", 0.3333, 0.8333, 0.4807], ["Si", 0.1667, 1.0, 0.4807], ["Si", 0.3333, 0.3333, 0.4807], ["Si", 0.5, 0.6667, 0.4807], ["Si", 0.5, 0.1667, 0.4807], ["Si", 0.6667, 0.5, 0.4807], ["Si", 0.8333, 0.8333, 0.4807], ["Si", 0.6667, 1.0, 0.4807], ["Si", 0.8333, 0.3333, 0.4807], ["Si", 0.0, 0.6667, 0.4807], ["Si", 0.0, 0.1667, 0.4807], ["C", 0.1667, 0.6667, 0.4671], ["C", 0.3333, 0.0, 0.4671], ["C", 0.1667, 0.1667, 0.4671], ["C", 0.3333, 0.5, 0.4671], ["C", 0.5, 0.8333, 0.4671], ["C", 0.5, 0.3333, 0.4671], ["C", 0.6667, 0.6667, 0.4671], ["C", 0.8333, 0.0, 0.4671], ["C", 0.6667, 0.1667, 0.4671], ["C", 0.8333, 0.5, 0.4671], ["C", 0.0, 0.8333, 0.4671], ["C", 0.0, 0.3333, 0.4671], ["Si", 0.1667, 0.6667, 0.4265], ["Si", 0.3333, 0.0, 0.4265], ["Si", 0.1667, 0.1667, 0.4265], ["Si", 0.3333, 0.5, 0.4265], ["Si", 0.5, 0.8333, 0.4265], ["Si", 0.5, 0.3333, 0.4265], ["Si", 0.6667, 0.6667, 0.4265], ["Si", 0.8333, 0.0, 0.4265], ["Si", 0.6667, 0.1667, 0.4265], ["Si", 0.8333, 0.5, 0.4265], ["Si", 0.0, 0.8333, 0.4265], ["Si", 0.0, 0.3333, 0.4265], ["C", 1.0, 0.5, 0.4131], ["C", 0.1667, 0.8333, 0.4131], ["C", 0.0, 0.0, 0.4131], ["C", 0.1667, 0.3333, 0.4131], ["C", 0.3333, 0.6667, 0.4131], ["C", 0.3333, 0.1667, 0.4131], ["C", 0.5, 0.5, 0.4131], ["C", 0.6667, 0.8333, 0.4131], ["C", 0.5, 1.0, 0.4131], ["C", 0.6667, 0.3333, 0.4131], ["C", 0.8333, 0.6667, 0.4131], ["C", 0.8333, 0.1667, 0.4131], ["Si", 1.0, 0.5, 0.3725], ["Si", 0.1667, 0.8333, 0.3725], ["Si", 0.0, 0.0, 0.3725], ["Si", 0.1667, 0.3333, 0.3725], ["Si", 0.3333, 0.6667, 0.3725], ["Si", 0.3333, 0.1667, 0.3725], ["Si", 0.5, 0.5, 0.3725], ["Si", 0.6667, 0.8333, 0.3725], ["Si", 0.5, 1.0, 0.3725], ["Si", 0.6667, 0.3333, 0.3725], ["Si", 0.8333, 0.6667, 0.3725], ["Si", 0.8333, 0.1667, 0.3725], ["C", 0.1667, 0.6667, 0.3589], ["C", 0.3333, 0.0, 0.3589], ["C", 0.1667, 0.1667, 0.3589], ["C", 0.3333, 0.5, 0.3589], ["C", 0.5, 0.8333, 0.3589], ["C", 0.5, 0.3333, 0.3589], ["C", 0.6667, 0.6667, 0.3589], ["C", 0.8333, 0.0, 0.3589], ["C", 0.6667, 0.1667, 0.3589], ["C", 0.8333, 0.5, 0.3589], ["C", 0.0, 0.8333, 0.3589], ["C", 0.0, 0.3333, 0.3589], ["H", 0.1667, 0.6667, 0.3359], ["H", 0.3333, 0.0, 0.3359], ["H", 0.1667, 0.1667, 0.3359], ["H", 0.3333, 0.5, 0.3359], ["H", 0.5, 0.8333, 0.3359], ["H", 0.5, 0.3333, 0.3359], ["H", 0.6667, 0.6667, 0.3359], ["H", 0.8333, 0.0, 0.3359], ["H", 0.6667, 0.1667, 0.3359], ["H", 0.8333, 0.5, 0.3359], ["H", 0.0, 0.8333, 0.3359], ["H", 0.0, 0.3333, 0.3359], ["Si", 0.9994, 0.5001, 0.998], ["Si", 0.1693, 0.8354, 0.9993], ["Si", 0.9993, 0.9947, 0.9996], ["Si", 0.1682, 0.333, 0.997], ["Si", 0.3345, 0.6669, 0.9995], ["Si", 0.3366, 0.1668, 0.9978], ["Si", 0.5007, 0.5005, 0.0001], ["Si", 0.6694, 0.8353, 0.01], ["Si", 0.505, 0.0028, 0.9984], ["Si", 0.6664, 0.3395, 0.0009], ["Si", 0.8363, 0.6677, 0.0022], ["Si", 0.8342, 0.1707, 0.9981], ["C", 0.1677, 0.6669, 0.0125], ["C", 0.3375, 0.0013, 0.0126], ["C", 0.1671, 0.1655, 0.0116], ["C", 0.3337, 0.4996, 0.0124], ["C", 0.501, 0.8346, 0.0139], ["C", 0.4984, 0.3343, 0.0139], ["C", 0.6672, 0.6667, 0.0149], ["C", 0.8359, 0.0042, 0.0135], ["C", 0.6686, 0.1705, 0.0124], ["C", 0.8357, 0.5013, 0.0143], ["C", 0.0021, 0.8332, 0.0142], ["C", 0.0022, 0.334, 0.012], ["Si", 0.1661, 0.6658, 0.0533], ["Si", 0.3343, 0.0009, 0.0533], ["Si", 0.1673, 0.1666, 0.0529], ["Si", 0.3322, 0.4986, 0.0534], ["Si", 0.499, 0.8335, 0.0551], ["Si", 0.4986, 0.3327, 0.0539], ["Si", 0.6662, 0.6655, 0.0556], ["Si", 0.8348, 0.002, 0.0549], ["Si", 0.6669, 0.168, 0.0534], ["Si", 0.8348, 0.5, 0.0542], ["Si", 0.0014, 0.8334, 0.0542], ["Si", 0.0005, 0.3338, 0.053], ["C", 0.1667, 0.5, 0.0675], ["C", 0.3333, 0.8333, 0.0675], ["C", 0.1667, 1.0, 0.0675], ["C", 0.3333, 0.3333, 0.0675], ["C", 0.5, 0.6667, 0.0675], ["C", 0.5, 0.1667, 0.0675], ["C", 0.6667, 0.5, 0.0675], ["C", 0.8333, 0.8333, 0.0675], ["C", 0.6667, 1.0, 0.0675], ["C", 0.8333, 0.3333, 0.0675], ["C", 0.0, 0.6667, 0.0675], ["C", 0.0, 0.1667, 0.0675], ["Si", 0.1667, 0.5, 0.1082], ["Si", 0.3333, 0.8333, 0.1082], ["Si", 0.1667, 1.0, 0.1082], ["Si", 0.3333, 0.3333, 0.1082], ["Si", 0.5, 0.6667, 0.1082], ["Si", 0.5, 0.1667, 0.1082], ["Si", 0.6667, 0.5, 0.1082], ["Si", 0.8333, 0.8333, 0.1082], ["Si", 0.6667, 1.0, 0.1082], ["Si", 0.8333, 0.3333, 0.1082], ["Si", 0.0, 0.6667, 0.1082], ["Si", 0.0, 0.1667, 0.1082], ["C", 0.1667, 0.6667, 0.1218], ["C", 0.3333, 0.0, 0.1218], ["C", 0.1667, 0.1667, 0.1218], ["C", 0.3333, 0.5, 0.1218], ["C", 0.5, 0.8333, 0.1218], ["C", 0.5, 0.3333, 0.1218], ["C", 0.6667, 0.6667, 0.1218], ["C", 0.8333, 0.0, 0.1218], ["C", 0.6667, 0.1667, 0.1218], ["C", 0.8333, 0.5, 0.1218], ["C", 0.0, 0.8333, 0.1218], ["C", 0.0, 0.3333, 0.1218], ["Si", 0.1667, 0.6667, 0.1623], ["Si", 0.3333, 0.0, 0.1623], ["Si", 0.1667, 0.1667, 0.1623], ["Si", 0.3333, 0.5, 0.1623], ["Si", 0.5, 0.8333, 0.1623], ["Si", 0.5, 0.3333, 0.1623], ["Si", 0.6667, 0.6667, 0.1623], ["Si", 0.8333, 0.0, 0.1623], ["Si", 0.6667, 0.1667, 0.1623], ["Si", 0.8333, 0.5, 0.1623], ["Si", 0.0, 0.8333, 0.1623], ["Si", 0.0, 0.3333, 0.1623], ["C", 1.0, 0.5, 0.1757], ["C", 0.1667, 0.8333, 0.1757], ["C", 0.0, 0.0, 0.1757], ["C", 0.1667, 0.3333, 0.1757], ["C", 0.3333, 0.6667, 0.1757], ["C", 0.3333, 0.1667, 0.1757], ["C", 0.5, 0.5, 0.1757], ["C", 0.6667, 0.8333, 0.1757], ["C", 0.5, 1.0, 0.1757], ["C", 0.6667, 0.3333, 0.1757], ["C", 0.8333, 0.6667, 0.1757], ["C", 0.8333, 0.1667, 0.1757], ["Si", 1.0, 0.5, 0.2164], ["Si", 0.1667, 0.8333, 0.2164], ["Si", 0.0, 0.0, 0.2164], ["Si", 0.1667, 0.3333, 0.2164], ["Si", 0.3333, 0.6667, 0.2164], ["Si", 0.3333, 0.1667, 0.2164], ["Si", 0.5, 0.5, 0.2164], ["Si", 0.6667, 0.8333, 0.2164], ["Si", 0.5, 1.0, 0.2164], ["Si", 0.6667, 0.3333, 0.2164], ["Si", 0.8333, 0.6667, 0.2164], ["Si", 0.8333, 0.1667, 0.2164], ["C", 0.1667, 0.6667, 0.23], ["C", 0.3333, 0.0, 0.23], ["C", 0.1667, 0.1667, 0.23], ["C", 0.3333, 0.5, 0.23], ["C", 0.5, 0.8333, 0.23], ["C", 0.5, 0.3333, 0.23], ["C", 0.6667, 0.6667, 0.23], ["C", 0.8333, 0.0, 0.23], ["C", 0.6667, 0.1667, 0.23], ["C", 0.8333, 0.5, 0.23], ["C", 0.0, 0.8333, 0.23], ["C", 0.0, 0.3333, 0.23], ["H", 0.1667, 0.6667, 0.253], ["H", 0.3333, 0.0, 0.253], ["H", 0.1667, 0.1667, 0.253], ["H", 0.3333, 0.5, 0.253], ["H", 0.5, 0.8333, 0.253], ["H", 0.5, 0.3333, 0.253], ["H", 0.6667, 0.6667, 0.253], ["H", 0.8333, 0.0, 0.253], ["H", 0.6667, 0.1667, 0.253], ["H", 0.8333, 0.5, 0.253], ["H", 0.0, 0.8333, 0.253], ["H", 0.0, 0.3333, 0.253], ["La", 0.8856, 0.6239, 0.7943], ["O", 0.166, 0.8418, 0.9648], ["La", 0.7636, 0.3078, 0.9276], ["O", 0.6654, 0.3675, 0.9663], ["O", 0.9878, 0.4965, 0.6241], ["O", 0.8139, 0.6594, 0.9676], ["La", 0.185, 0.5519, 0.9285], ["O", 0.0004, 0.3806, 0.8484], ["O", 0.9492, 0.7705, 0.8744], ["O", 0.2281, 0.1869, 0.7474], ["O", 0.9109, 0.1794, 0.7746], ["O", 0.1493, 0.3136, 0.6837], ["O", 0.3271, 0.8857, 0.7532], ["O", 0.4562, 0.3826, 0.8697], ["O", 0.2839, 0.6381, 0.874], ["La", 0.7476, 0.3976, 0.6505], ["La", 0.3297, 0.6893, 0.7288], ["O", 0.7962, 0.8721, 0.9092], ["O", 0.9069, 0.0204, 0.8404], ["O", 0.3351, 0.1743, 0.6253], ["La", 0.1306, 0.9214, 0.7351], ["O", 0.844, 0.178, 0.8954], ["O", 0.3192, 0.4486, 0.8046], ["O", 0.718, 0.2048, 0.8375], ["O", 0.9705, 0.6764, 0.7443], ["La", 0.9039, 0.9659, 0.7913], ["O", 0.1269, 0.6521, 0.8101], ["Be", 0.6815, 0.5204, 0.9542], ["O", 0.5228, 0.1999, 0.9052], ["O", 0.1326, 0.9637, 0.6858], ["Be", 0.4465, 0.7126, 0.8853], ["O", 0.3081, 0.7687, 0.6833], ["La", 0.5153, 0.7052, 0.8038], ["O", 0.8434, 0.3988, 0.7783], ["O", 0.5291, 0.5173, 0.9649], ["O", 0.1533, 0.8343, 0.6264], ["La", 0.0884, 0.0056, 0.8644], ["La", 0.2853, 0.4445, 0.8574], ["La", 0.837, 0.4627, 0.7246], ["O", 0.4745, 0.6132, 0.6907], ["O", 0.5487, 0.7148, 0.8575], ["La", 0.7035, 0.9892, 0.8641], ["O", 0.999, 0.0099, 0.6242], ["O", 0.0719, 0.8936, 0.7944], ["O", 0.695, 0.8336, 0.6224], ["O", 0.7326, 0.7187, 0.8032], ["O", 0.1742, 0.3361, 0.9615], ["O", 0.8095, 0.4865, 0.8439], ["La", 0.5939, 0.7931, 0.9392], ["O", 0.9143, 0.9355, 0.741], ["O", 0.8139, 0.1846, 0.6232], ["La", 0.2945, 0.9055, 0.8025], ["O", 0.1621, 0.7544, 0.9105], ["La", 0.0468, 0.2121, 0.7284], ["La", 0.944, 0.1441, 0.6555], ["O", 0.9019, 0.3691, 0.682], ["La", 0.4284, 0.3486, 0.7712], ["La", 0.5423, 0.8057, 0.6571], ["O", 0.9684, 0.4545, 0.9001], ["La", 0.354, 0.9729, 0.9277], ["La", 0.9913, 0.1315, 0.9299], ["La", 0.6757, 0.1573, 0.7878], ["La", 0.9763, 0.7882, 0.9301], ["Be", 0.8432, 0.3597, 0.8434], ["O", 0.5247, 0.714, 0.7536], ["La", 0.0736, 0.6434, 0.864], ["O", 0.4484, 0.5946, 0.9092], ["O", 0.1316, 0.3246, 0.8953], ["La", 0.5095, 0.2123, 0.8538], ["O", 0.8325, 0.1641, 0.963], ["O", 0.5179, 0.9907, 0.9638], ["O", 0.7855, 0.9097, 0.6801], ["O", 0.9917, 0.4957, 0.963], ["O", 0.1594, 0.3376, 0.6257], ["O", 0.501, 0.9899, 0.6257], ["La", 0.9269, 0.8082, 0.6567], ["O", 0.3502, 0.1721, 0.963], ["La", 0.0744, 0.42, 0.792], ["La", 0.6982, 0.7085, 0.7215], ["O", 0.1555, 0.0476, 0.9117], ["La", 0.4103, 0.3435, 0.9248], ["La", 0.3357, 0.0026, 0.6587], ["La", 0.6953, 0.6209, 0.8749], ["O", 0.8167, 0.6281, 0.6228], ["O", 0.6935, 0.52, 0.9201], ["O", 0.5535, 0.9331, 0.8116], ["O", 0.5085, 0.8679, 0.902], ["O", 0.3544, 0.68, 0.9649], ["O", 0.9716, 0.9697, 0.9654], ["Be", 0.9818, 0.3269, 0.8833], ["O", 0.5248, 0.2581, 0.6726], ["O", 0.2912, 0.9967, 0.8495], ["O", 0.6427, 0.4844, 0.7468], ["O", 0.1378, 0.455, 0.7439], ["La", 0.3838, 0.3676, 0.663], ["O", 0.4762, 0.1941, 0.7988], ["La", 0.1517, 0.5276, 0.659], ["O", 0.336, 0.6611, 0.625], ["O", 0.5058, 0.4986, 0.6247], ["O", 0.7942, 0.5881, 0.6867]]}, "definitions": "The barrier for holes is the channel's valence edge less the insulator's, and that for electrons is the insulator's conduction edge less the channel's. By our own rule, the glass's valence edge passes over one filled level for every 20 anions, which in oxides usually puts it 0.2 to 0.7 eV under the highest, and with nitrogen can put it further. Its conduction edge passes over up to as many empty levels that are spread over fewer than ten atoms.", "run_times": ["r²SCAN and HSE06 on the channel's crystal (8 atoms): 8 s on 16 vCPUs (Intel Xeon).", "melt, quench and vibrations of the glass with PET-MAD, 6 runs (93 atoms): 639 to 1,946 s each on 4 vCPUs (AMD EPYC, Intel Xeon).", "r²SCAN relaxation of the glass in the DFT code, 6 runs (93 atoms): 213 to 962 s each on 16 vCPUs (AMD EPYC).", "levels of the glass in the DFT code, once with HSE06 and twice with dielectric-dependent PBE0, 6 runs (93 atoms): 287 to 859 s each on 16 vCPUs (AMD EPYC, Intel Xeon).", "melt and quench of the insulator on the channel with PET-MAD, 10 runs (268 atoms): 669 to 3,653 s each on 16 vCPUs (AMD EPYC, Intel Xeon).", "r²SCAN relaxation of the stack in the DFT code, 10 runs (364 atoms): 246 to 548 s each on 16 vCPUs (AMD EPYC, Intel Xeon)."]}